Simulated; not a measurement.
{"formula": "GaBi", "space_group": "P4/nmm", "property": "one free layer's structure and bands, and the energy to peel it off the crystal", "method": {"name": "r²SCAN+rVV10", "program": "dft", "known_error": "In our tests its exfoliation energies lay within the wide scatter of measurements for three crystals and 35% under the one measurement for a fourth, and of gapless layers only graphene has been compared, whose work function it put 0.3 eV too low."}, "notes": ["The layer's values leave out spin–orbit coupling.", "The layer was relaxed with about 14 Å of vacuum between its images, keeping its symmetry, and wasn't tested for distortions or unstable vibrations. Its cell is converged to about 0.3% by its stress, with any steps made between relaxations in fixed cells.", "The space group and the ground state are the bulk crystal's, as are the sizes of the errors in the later notes, though their warnings about the method hold for the layer too."], "caution": "Some of these results are doubtful; see the notes after them.", "values": {"exfoliation_energy_meV_per_Å2": 27.7, "exfoliation_energy_meV_per_atom": 106, "layer_band_gap_eV": 0.0, "layer_states_at_fermi_level_per_eV_per_atom": 0.39, "layer_work_function_eV": 4.04, "layer_magnetic_order": "none", "layer_thickness_between_outermost_nuclei_Å": 3.87, "layer_strain_when_freed_percent": -0.2, "layer_spacing_in_the_crystal_Å": 6.82, "shortest_contact_between_layers_Å": 3.95}, "structure": {"free_layer": {"layer_group_in_its_standard_setting": "p4/nmm", "cell": {"a": 3.904, "b": 3.904, "gamma": 90.0}, "columns": ["element", "x", "y", "height_Å"], "atoms": [["Ga", 0.5, 0.5, -0.876], ["Ga", 0.0, 0.0, 0.876], ["Bi", 0.0, 0.0, -1.935], ["Bi", 0.5, 0.5, 1.935]], "relaxed_in": "r²SCAN+rVV10"}, "bulk_crystal": {"origin_choice": 2, "cell": {"a": 3.911, "c": 6.815}, "sites": [["Ga", "2c", 0.25, 0.25, 0.1306], ["Bi", "2c", 0.25, 0.25, 0.7106]], "relaxed_in": "r²SCAN+rVV10", "starting_structure": "a calculated one from the Alexandria database"}}, "ground_state": {"method": "r²SCAN+rVV10", "program": "dft", "energy_above_hull_meV_per_atom": 133, "magnetic_order": "none"}, "notes_on_the_results": {"notes": ["The shortest contact between the crystal's layers is Ga–Bi, which may be partly a chemical bond, unlike those in the van der Waals crystals of our tests.", "The remaining notes are on the crystal's structure and ground state.", "The crystal's relaxation began in space group Pmmn with 4 atoms in the primitive cell, and ended within 0.03 Å of the higher symmetry of space group P4/nmm.", "Another structure of this formula, one from the Materials Project in space group F-43m, lies 129 meV per atom below the crystal."]}, "run_times": {"this_property": ["r²SCAN+rVV10 single point, 3 runs (4 atoms): from 8 s to 16 s (both of those: 196 k-points, cell with vacuum) on 4 vCPUs (Intel Xeon), summing to 36 s.", "r²SCAN+rVV10 single point (4 atoms, 1,960 k-points): 18 s on 16 vCPUs (Intel Xeon).", "r²SCAN+rVV10 relaxation in a fixed cell, 3 runs (4 atoms, 196 k-points, cell with vacuum): from 14 s (3 steps) to 19 s (4 steps) on 4 vCPUs (Intel Xeon), summing to 52 s.", "r²SCAN+rVV10 single point with band energies (4 atoms, 196 k-points, bands at 111 k-points, cell with vacuum): 16 s on 4 vCPUs (Intel Xeon).", "Together these used 12 vCPU-minutes."]}}